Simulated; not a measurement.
{"formula": "Co2Ir", "space_group": "C2/m", "property": "orbital make-up of the electronic states", "method": {"name": "r²SCAN, with Löwdin's projections of the states", "program": "our DFT code", "known_error": "In our tests on 61 crystals, our DFT code and VASP agreed within 0.05 eV on a centre and 1 point on a share nine times in ten, but another choice of orbitals often changes a share by 10 to 60% of itself, and typically moves a centre by 0.1 eV, or by 0.3 for an early metal's d and 0.7 for a metal's p."}, "notes": ["Our DFT code projects the states on free atoms' orbitals, made orthogonal by Löwdin's method, and our own script averages over energy, so counts and shares are approximate.", "A shell's centre is the mean energy of the middle 80% of its filled states, over all its element's atoms, and its marks are the means around their 10% and 90% points. Its count includes its share of the bonds, so a formally empty shell has one too.", "Energies are from the Fermi level, and states are counted down to −12 eV. A shell may have gaps between its marks, so its centre is a mean and needn't be a level. Weight in a distant band can pull a mark far out, and the centre too.", "Densities of states are of both spins, and are converged to about 5%, except beside narrow peaks and in dips. Those at the Fermi level are averaged over about 0.1 eV, so beside a steep edge they take in its tail.", "The rest of the states lies in shells that aren't named, such as most elements' outer s, or in no orbital, as between the atoms. Most metals' empty p shells aren't projected on, so their neighbours' counts and shares take in part of that weight.", "These states are calculated without spin–orbit coupling, which would split Ir 5d.", "The remaining notes are on the crystal's structure and ground state.", "r²SCAN puts the magnetic metals Cr, Fe and Co too low in energy beside many of their compounds, so one that has been made can seem unstable, most of all where that element is among its competing phases.", "The magnetic orders were compared without spin–orbit coupling, which is strong on Ir, and can change which is lowest.", "r²SCAN can give a metal moments that are too large, or that the real one lacks, and can choose the wrong order."], "caution": "The crystal's structure or ground state is in some doubt; see the notes after the results.", "values": {"filled_shells": {"Co 3d": {"electrons_per_atom": 7.6, "centre_eV": -2.99, "lower_mark_eV": -5.3, "upper_mark_eV": -0.9}, "Ir 5d": {"electrons_per_atom": 8.1, "centre_eV": -3.48, "lower_mark_eV": -6.0, "upper_mark_eV": -0.8}}, "states_at_the_fermi_level_per_eV_per_atom": 0.83, "mean_states_per_eV_per_atom_in_ranges_from_the_fermi_level": {"−1.5 to 0 eV": 1.18, "−0.3 to 0 eV": 0.82, "0 to 0.3 eV": 0.93, "0 to 1.5 eV": 1.09}, "shares_at_the_fermi_level_percent": {"Co 3d": 64, "Ir 5d": 27, "the rest": 10}, "states_at_the_fermi_level_per_eV_per_atom_of_its_element": {"Co 3d": 0.79, "Ir 5d": 0.66}}, "structure": {"cell": {"a": 8.138, "b": 3.68, "c": 5.185, "beta": 107.5}, "sites": [["Co", "2a", 0, 0, 0], ["Co", "2c", 0, 0, 0.5], ["Co", "4i", 0.3322, 0, 0.1625], ["Ir", "4i", 0.3375, 0, 0.6769]], "relaxed_in": "r²SCAN", "starting_structure": "a calculated one from the Alexandria database"}, "ground_state": {"method": "r²SCAN", "program": "our DFT code", "energy_above_hull_meV_per_atom": 51, "magnetic_order": "ferromagnetic"}, "notes_on_the_results": {"notes": ["Within 1.5 eV of the Fermi level the density of states, per eV and atom and averaged over about 0.1 eV, is highest (1.63) at −1.20 eV. Within 1.5 eV of the Fermi level it is lowest (0.81) at −0.10 eV.", "The remaining notes are on the crystal's structure and ground state.", "Another structure of this formula, one from Alexandria in space group Cm, lies 30 meV per atom below the crystal."]}, "run_times": {"this_property": ["Our DFT code, r²SCAN single point with density of states (6 atoms, 847 k-points, 5,200-point k-mesh for the density of states, spin-polarised): 73 s on 16 vCPUs (AMD EPYC)."]}}